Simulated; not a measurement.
{"formula": "Fe2CoPt2", "space_group": "C2/m", "property": "electric field gradients and quadrupole couplings", "method": {"name": "r²SCAN", "program": "dft", "known_error": "These runs use the DFT code's usual PAW data, as the ground state did."}, "notes": ["The gradients are for atoms at rest. Vzz is the tensor's principal value of largest size. A coupling is the size of eQVzz/h, for the isotope's tabulated quadrupole moment Q (Stone, IAEA, INDC(NDS)-0833, 2021).", "Spin–orbit coupling is left out, which can move the gradients at and beside Pt. In our tests it moved some heavy elements' by next to nothing, and Bi's in Bi₂Se₃ by over half.", "We haven't compared a gradient at Pt with measurement, so the known error doesn't cover it.", "The gradients are those of the magnetic state, whose order, uneven filling of the orbitals or slight distortion can give a site a gradient or an asymmetry that the structure's symmetry forbids. Where it makes a site's atoms differ, the largest is given. An NQR line leaves out the hyperfine field of that order, which would split it.", "The remaining notes are on the crystal's structure and ground state.", "r²SCAN puts the magnetic metals Cr, Fe and Co too low in energy beside many of their compounds, so one that has been made can seem unstable, most of all where that element is among its competing phases.", "r²SCAN can give a metal moments that are too large, or that the real one lacks, and can choose the wrong order."], "caution": "Some of these results are doubtful; see the notes after them.", "structure": {"cell": {"a": 8.388, "b": 3.705, "c": 5.931, "beta": 133.3}, "sites": [["Fe", "4i", 0.4071, 0, 0.199], ["Co", "2a", 0, 0, 0], ["Pt", "4i", 0.2045, 0, 0.6151]], "relaxed_in": "r²SCAN", "starting_structure": "a calculated one from the Alexandria database"}, "values": {"sites": {"Fe": {"Vzz_1e21_V_per_m2": -1.02, "asymmetry": 0.23}, "Co": {"Vzz_1e21_V_per_m2": 4.52, "asymmetry": 0.58, "isotope": "59Co", "quadrupole_coupling_size_MHz": 45.9, "highest_NQR_line_MHz": 9.49}, "Pt": {"Vzz_1e21_V_per_m2": -4.64, "asymmetry": 0.53, "Vzz_axis": "along its bonds to Fe and Pt"}}}, "ground_state": {"method": "r²SCAN", "program": "dft", "energy_above_hull_meV_per_atom": 72, "magnetic_order": "ferromagnetic"}, "notes_on_the_results": {"notes": ["By Löwdin's projections in the DFT code, Pt's d orbitals hold 9.07 electrons, and dxy + dx²−y² − (dxz + dyz)/2 − dz² is 0.00, with z along the axis of Vzz. These counts move charge from anions to cations, so they compare only between sites with like neighbours, and to about 0.03 electron. A positive imbalance makes Vzz more positive, but uneven p orbitals, which aren't counted, often outweigh it.", "The gradient at Pt is what is left of large parts that cancel.", "At Fe and Co, a coarser mesh of k-points may change the gradient by up to a quarter, or by 0.04 × 10²¹ V/m² where it is small."]}, "run_times": {"this_property": ["r²SCAN single point with electric field gradients (5 atoms, 6,000 k-points, spin-polarised): 2.5 min on 16 vCPUs (Intel Xeon).", "r²SCAN single point with electric field gradients on a coarser k-mesh as a check (5 atoms, 2,916 k-points, spin-polarised): 43 s on 16 vCPUs (Intel Xeon).", "r²SCAN single point (5 atoms, 1,296 k-points, spin-polarised): 48 s on 16 vCPUs (AMD EPYC).", "Together these used 65 vCPU-minutes."]}}